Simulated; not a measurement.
{"formula": "La3MgO", "space_group": "Pm-3m", "property": "surface energy and work function", "of": {"face": "(1 0 0)", "terminations": ["LaMg, with La2O at 2.55 Å beneath it as cut", "La2O, with LaMg at 2.55 Å beneath it as cut"]}, "method": {"name": "r²SCAN+rVV10 on a slab", "program": "dft", "known_error": "In our r²SCAN tests, work functions were 0.2 eV too low on average and up to 0.7 (37 faces of 16 crystals), and five elements' mean surface energies within 21% of measurement; compounds' are untested."}, "notes": ["The surface stress is rough: in our test on one face of a metal, it went from 0.8 to 1.9 N/m with the mesh and the thickness.", "The cut breaks 15.4 La–La (3.61 Å), 15.4 La–Mg (3.61 Å) and 3.8 La–O (2.55 Å) bonds per nm², for the two new faces together.", "The slab's two sides differ, so its energy and stress are their means, and any pair of numbers is in the order of the terminations.", "The slab is bare and stoichiometric. A learned potential (PET-OMat) chose its cut and starting positions, from which r²SCAN+rVV10 relaxed it, with its middle held. A reconstruction may have been missed, and no other thickness was tried."], "structure": {"cell": {"a": 5.1}, "sites": [["La", "3c", 0, 0.5, 0.5], ["Mg", "1a", 0, 0, 0], ["O", "1b", 0.5, 0.5, 0.5]], "relaxed_in": "r²SCAN+rVV10", "starting_structure": "a calculated one from the Alexandria database", "slab": {"atoms": 15, "thickness_A": 15.3, "surface_cell": {"a": 5.1, "b": 5.1, "gamma": 90.0}}}, "values": {"mean_surface_energy_J_per_m2": 0.99, "work_function_eV": [2.75, 2.7], "mean_tensile_surface_stress_averaged_over_directions_N_per_m": 0.9, "outer_atoms_move_out_from_slab_middle_A": [{"La": -0.14, "Mg": -0.28}, {"La": 0.04, "O": 0.02}]}, "ground_state": {"method": "r²SCAN+rVV10", "program": "dft", "energy_above_hull_meV_per_atom": 0, "magnetic_order": "none"}, "run_times": {"this_property": ["The learned potential PET-OMat, first guess at the structure, which DFT may not use (5 atoms): 9 s on 4 vCPUs (AMD EPYC).", "The learned potential PET-OMat, screening and relaxations of candidate slabs, 3 runs (at most 112 atoms): from 24 s (1 face) to 1.9 min (7 faces) on 16 vCPUs, summing to 3.5 min.", "r²SCAN+rVV10 relaxation in a fixed cell (15 atoms, 64 k-points, cell with vacuum, 5 steps): 57 s on 4 vCPUs (Intel Xeon 6975P-C).", "r²SCAN+rVV10 single point, 4 runs: from 10 s (5 atoms, 1,573 k-points) to 3.5 min (15 atoms, 121 k-points, cell with vacuum) on 4 vCPUs, summing to 8.0 min.", "r²SCAN+rVV10 relaxation in a fixed cell, 4 runs (cell with vacuum): from 33 s (25 atoms, 25 k-points, 4 steps) to 1.7 min (40 atoms, 20 k-points, 6 steps) on 16 vCPUs (AMD EPYC), summing to 4.0 min.", "r²SCAN+rVV10 single point, 4 runs (cell with vacuum): from 30 s (25 atoms, 64 k-points) to 1.7 min (50 atoms, 40 k-points) on 16 vCPUs (AMD EPYC), summing to 4.5 min.", "r²SCAN+rVV10 single point, 2 runs (5 atoms): 34 s (1,472 k-points) and 37 s (1,584 k-points) on 4 vCPUs (AMD EPYC).", "Together these used 3.9 vCPU-hours.", "These runs were for 5 cuts of its faces together."]}}